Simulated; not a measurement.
{"material": "amorphous SiO₂/largely crystalline HfO₂ with an oxide layer of 75% V and 25% Y", "family": "dipole layers between amorphous silica and largely crystalline hafnia", "design": {"dopant": "V", "codopant": "Y", "share": 25}, "added_cations_1e14_per_cm2": {"V": 5.44, "Y": 1.81}, "method": "Learned potentials made this structure. NEP89 quenched the two films, and PET-MAD relaxed them, and then, with every mass set to 25 u, melted the middle of the stack at 5000 K, held it at 3200 K for 4.5 ps, cooled it to 1400 K in 9 ps and then to 100 K, and relaxed it. r²SCAN at 500 eV (PAW, Γ point, dipole correction) then relaxed it for up to 12 steps, towards 0.12 eV/Å. Atoms tagged 0 stayed where the potentials put them, and those tagged 2 moved as one body. The undoped stacks' and crystalline oxides' values were calculated beforehand in the DFT code, with the same PAW files. A threshold shift is the vacuum step of a blank, which is the same stack with a layer of HfO₂, less this stack's.", "check_against_measurements": "This method missed its check: for six elements, differences between mean shifts were 0.32 V off, where 0.25 was allowed and predicting no change gives 0.44. That supports a large change's direction, and not its size. The other quantities are unchecked. No measured shift was compared for V. Measured with Y alone, in other stacks: −0.14 V for 0.1 nm of its oxide, and −0.22 V for 0.7 nm (Zheng et al., IEEE Transactions on Electron Devices, 2022).", "limits": "There is no silicon channel, gate metal or fixed charge, and the layer was put at the interface by hand. The potentials have no explicit long-range electrostatics. PET-MAD's energies favour large dipoles more than r²SCAN's do, so it probably exaggerates differences between layers. The slab's free faces can set its gap. The melt's height is fixed by an assumed volume for each oxide, which the added thickness mostly repeats.", "note": "This is one small glass. Its step scatters from glass to glass by 0.6 to 1.2 V, depending on the layer, so only the mean of many is a prediction. A state's shares are as the DFT code divides it among the atoms, and another division would give other shares.", "zero_of_the_shifts": "The blank only adds HfO₂ to HfO₂, which should shift nothing, yet its vacuum step lies 0.26 ± 0.05 V from that of the stack with no layer, for an unknown cause. So the zero of these shifts is unsure by about that much, and those from the blank were mostly more negative than the measured ones.", "threshold_shift_of_all_cells_V": {"mean": -0.318, "standard_error": 0.074, "cells": 126, "mean_from_the_stack_with_no_layer": -0.05}, "r2SCAN": {"vacuum_step_hafnia_less_silica_eV": -1.228, "slab_gap_eV": 1.95, "highest_filled_state_shares": {"O": 0.94, "Si": 0.0, "Hf": 0.04, "V": 0.01, "Y": 0.0}, "lowest_empty_state_shares": {"O": 0.25, "Si": 0.01, "Hf": 0.01, "V": 0.72, "Y": 0.01}, "threshold_shift_V": -0.138, "largest_force_left_eV_per_angstrom": 0.212, "dopants": {"V": {"effective_coordination_number": 3.76, "oxygen_bond_angstrom": 1.713, "share_of_its_oxygens_on_Si": 0.3, "share_of_its_oxygens_on_Hf": 0.43}, "Y": {"effective_coordination_number": 6.05, "oxygen_bond_angstrom": 2.357, "share_of_its_oxygens_on_Si": 0.23, "share_of_its_oxygens_on_Hf": 0.54}}, "Si_O_Si_bridges": 43, "oxygens_on_one_Si": 10, "O_O_bonds": 0}, "structure_from_the_learned_potentials": {"cell_angstrom": [10.5, 10.5, 30.0], "elements": "O O O O O Si Si O Si Si Si Si O O O O O O Si O O O Si O Si Si O Si Si O O O O O O Si O O O O Si O O O O Si Si Si O O O Si Si Si O O O O O O O Si O O O Si O O Si Si O O Hf O O O Hf Hf O O O O Hf O O Hf O O Hf O Hf O O O Hf O O O O O Hf Hf O O O O O O O Hf O O O O O O O Hf Hf Hf Hf O O O O O Hf O O Hf Hf O O Hf Hf O O Hf Hf O Hf Hf O O V O O O O O O O O O V V O V V Y O V O Y O O O O O O", "tags": "00011101110100101100001110110011101000110001010010101100001001111000111112211211212111211122221112222112222221121112112221112222221211211211122111111111111111111111111111", "positions_angstrom": [[0.65, 7.372, 8.774], [7.923, 1.244, 9.003], [8.606, 9.774, 5.99], [2.44, 3.664, 12.677], [2.757, 8.47, 9.789], [8.113, 6.484, 10.034], [7.054, 9.508, 6.433], [7.043, 6.319, 11.22], [8.079, 2.801, 9.362], [5.845, 7.316, 11.658], [3.577, 5.791, 7.365], [2.686, 0.588, 15.788], [9.646, 9.429, 8.298], [1.666, 3.479, 5.438], [8.918, 7.847, 10.288], [0.365, 2.667, 7.536], [0.056, 4.74, 12.198], [2.282, 6.122, 11.317], [6.63, 6.561, 7.168], [2.725, 1.775, 7.06], [2.504, 6.864, 6.766], [7.392, 6.573, 8.613], [4.023, 3.449, 12.95], [2.466, 0.131, 11.467], [5.253, 5.83, 14.098], [6.426, 0.661, 8.74], [5.525, 0.741, 10.07], [10.114, 4.193, 10.695], [10.016, 9.482, 6.73], [9.395, 3.806, 5.665], [9.334, 2.831, 10.376], [9.178, 5.292, 9.985], [6.769, 1.161, 12.243], [0.58, 0.2, 6.546], [4.498, 4.992, 12.95], [1.262, 1.297, 7.549], [8.175, 3.65, 7.978], [7.003, 2.709, 5.739], [6.747, 3.114, 10.286], [4.619, 6.984, 10.642], [0.353, 3.848, 6.389], [1.536, 0.612, 8.978], [5.041, 6.431, 7.457], [4.593, 2.627, 11.689], [3.737, 4.37, 6.619], [2.836, 10.253, 13.014], [5.783, 1.675, 6.048], [3.136, 2.977, 6.054], [6.97, 7.779, 17.182], [4.432, 2.27, 5.321], [4.659, 2.805, 14.314], [7.929, 3.869, 6.392], [3.085, 6.809, 10.066], [1.901, 9.91, 10.126], [6.676, 9.743, 8.006], [6.801, 7.912, 6.263], [5.627, 1.62, 7.683], [6.175, 0.134, 5.606], [6.394, 8.863, 11.671], [0.434, 5.36, 7.006], [0.163, 8.031, 6.313], [10.144, 8.469, 9.484], [0.455, 9.33, 10.556], [5.62, 7.162, 13.271], [2.481, 0.876, 14.156], [0.928, 6.899, 7.219], [2.892, 5.455, 8.796], [7.207, 5.324, 6.281], [5.917, 1.962, 11.09], [1.639, 4.668, 11.688], [1.177, 3.988, 10.254], [2.4, 8.799, 13.497], [10.302, 2.552, 18.99], [1.496, 0.151, 22.666], [10.24, 8.256, 24.676], [6.709, 6.497, 21.012], [6.707, 7.854, 19.517], [3.244, 1.568, 23.15], [1.602, 6.635, 19.294], [10.13, 1.414, 20.885], [6.745, 0.198, 24.621], [3.363, 6.506, 21.068], [10.242, 6.816, 23.153], [1.698, 1.818, 19.156], [5.16, 3.686, 18.975], [8.471, 4.929, 20.57], [4.992, 7.931, 22.862], [3.301, 1.281, 21.076], [1.554, 0.165, 20.519], [4.815, 1.173, 18.877], [4.993, 9.404, 24.251], [8.504, 5.402, 22.667], [3.243, 0.198, 24.622], [8.49, 7.928, 22.865], [3.441, 2.612, 18.504], [6.239, 2.23, 16.7], [6.43, 4.868, 14.646], [6.739, 8.257, 24.679], [4.992, 2.682, 22.859], [6.744, 5.447, 24.622], [4.993, 4.153, 24.25], [1.506, 5.201, 20.618], [5.058, 8.98, 19.019], [10.246, 5.447, 24.626], [3.243, 5.449, 24.624], [3.244, 8.258, 24.677], [8.504, 0.151, 22.667], [1.495, 5.401, 22.667], [10.245, 0.196, 24.624], [10.497, 7.974, 19.509], [6.737, 3.96, 20.853], [8.493, 2.679, 22.864], [3.059, 4.053, 20.176], [7.982, 6.023, 18.845], [7.412, 0.544, 18.71], [1.492, 7.929, 22.866], [6.737, 9.302, 20.912], [3.274, 7.884, 19.478], [3.241, 6.818, 23.151], [6.74, 6.818, 23.153], [1.493, 9.403, 24.252], [3.403, 4.615, 17.368], [10.136, 2.108, 16.875], [10.365, 9.397, 20.921], [4.998, 0.155, 22.666], [10.245, 3.006, 24.674], [8.493, 9.402, 24.252], [6.741, 3.008, 24.675], [1.496, 2.679, 22.862], [1.495, 4.152, 24.251], [8.525, 10.373, 20.452], [3.245, 3.007, 24.676], [4.952, 6.387, 19.011], [4.96, 5.009, 20.557], [6.742, 1.569, 23.151], [10.25, 7.299, 17.544], [10.038, 0.35, 18.654], [8.496, 4.153, 24.251], [4.954, 10.463, 20.575], [6.71, 1.34, 21.009], [6.652, 2.39, 19.27], [10.244, 1.566, 23.15], [4.994, 5.404, 22.665], [1.228, 10.292, 16.196], [4.351, 5.919, 17.207], [8.704, 10.348, 16.319], [3.277, 9.31, 20.893], [4.492, 10.318, 12.946], [8.417, 3.328, 19.057], [1.654, 9.156, 19.049], [6.652, 9.923, 14.452], [3.368, 7.344, 17.409], [8.558, 8.609, 19.308], [3.812, 9.922, 15.987], [10.133, 0.441, 16.911], [7.539, 6.179, 17.171], [2.975, 1.889, 16.683], [6.244, 3.099, 15.158], [0.036, 5.793, 16.817], [2.532, 8.058, 15.474], [7.418, 2.416, 14.384], [6.163, 10.135, 12.897], [0.39, 4.502, 17.896], [6.417, 10.452, 16.814], [10.373, 4.019, 20.506], [4.309, 6.346, 15.344], [1.19, 6.146, 15.666], [10.097, 6.531, 20.948], [6.108, 5.255, 17.028], [8.829, 5.56, 16.173]]}, "structure_after_r2SCAN": {"cell_angstrom": [10.5, 10.5, 30.0], "elements": "O O O O O Si Si O Si Si Si Si O O O O O O Si O O O Si O Si Si O Si Si O O O O O O Si O O O O Si O O O O Si Si Si O O O Si Si Si O O O O O O O Si O O O Si O O Si Si O O Hf O O O Hf Hf O O O O Hf O O Hf O O Hf O Hf O O O Hf O O O O O Hf Hf O O O O O O O Hf O O O O O O O Hf Hf Hf Hf O O O O O Hf O O Hf Hf O O Hf Hf O O Hf Hf O Hf Hf O O V O O O O O O O O O V V O V V Y O V O Y O O O O O O", "tags": "00011101110100101100001110110011101000110001010010101100001001111000111112211211212111211122221112222112222221121112112221112222221211211211122111111111111111111111111111", "positions_angstrom": [[0.65, 7.372, 8.774], [7.923, 1.244, 9.003], [8.606, 9.774, 5.99], [2.46, 3.864, 12.709], [2.747, 8.499, 9.714], [8.116, 6.493, 10.027], [7.054, 9.508, 6.433], [7.024, 6.356, 11.189], [8.056, 2.806, 9.367], [5.829, 7.4, 11.512], [3.577, 5.791, 7.365], [2.587, 1.018, 15.572], [9.646, 9.429, 8.298], [1.666, 3.479, 5.438], [8.928, 7.848, 10.288], [0.365, 2.667, 7.536], [0.029, 4.818, 12.189], [2.252, 6.223, 11.275], [6.63, 6.561, 7.168], [2.725, 1.775, 7.06], [2.504, 6.864, 6.766], [7.392, 6.573, 8.613], [4.041, 3.526, 12.795], [2.451, 0.183, 11.392], [5.291, 5.854, 13.793], [6.426, 0.661, 8.74], [5.49, 0.718, 10.038], [10.096, 4.214, 10.708], [10.016, 9.482, 6.73], [9.395, 3.806, 5.665], [9.298, 2.858, 10.404], [9.168, 5.296, 9.968], [6.608, 1.218, 12.254], [0.58, 0.2, 6.546], [4.699, 4.987, 12.568], [1.262, 1.297, 7.549], [8.175, 3.65, 7.978], [7.003, 2.709, 5.739], [6.696, 3.102, 10.26], [4.622, 7.035, 10.497], [0.353, 3.848, 6.389], [1.536, 0.612, 8.978], [5.041, 6.431, 7.457], [4.427, 2.581, 11.549], [3.737, 4.37, 6.619], [2.75, 10.39, 12.959], [5.783, 1.675, 6.048], [3.136, 2.977, 6.054], [6.81, 7.988, 16.76], [4.432, 2.27, 5.321], [4.762, 2.971, 14.153], [7.929, 3.869, 6.392], [3.069, 6.844, 10.004], [1.894, 9.916, 10.092], [6.676, 9.743, 8.006], [6.801, 7.912, 6.263], [5.627, 1.62, 7.683], [6.175, 0.134, 5.606], [6.398, 8.936, 11.515], [0.434, 5.36, 7.006], [0.163, 8.031, 6.313], [10.148, 8.472, 9.484], [0.464, 9.324, 10.555], [5.517, 7.286, 13.108], [2.521, 1.199, 13.921], [0.928, 6.899, 7.219], [2.892, 5.455, 8.796], [7.207, 5.324, 6.281], [5.811, 1.969, 11.032], [1.611, 4.78, 11.687], [1.165, 4.031, 10.278], [2.107, 9.08, 13.59], [10.163, 2.909, 18.616], [1.404, 0.509, 22.219], [10.148, 8.615, 24.229], [6.647, 6.813, 20.574], [6.655, 8.15, 19.079], [3.151, 1.926, 22.703], [1.534, 7.0, 18.844], [9.984, 1.737, 20.479], [6.652, 0.556, 24.174], [3.269, 6.872, 20.622], [10.149, 7.175, 22.706], [1.508, 2.104, 18.784], [5.016, 3.944, 18.67], [8.362, 5.262, 20.163], [4.899, 8.289, 22.416], [3.262, 1.668, 20.536], [1.474, 0.462, 20.063], [4.737, 1.416, 18.394], [4.9, 9.762, 23.804], [8.411, 5.761, 22.22], [3.15, 0.557, 24.176], [8.397, 8.287, 22.418], [3.318, 2.871, 18.326], [6.27, 2.532, 16.522], [6.574, 5.052, 14.356], [6.646, 8.615, 24.232], [4.9, 3.04, 22.412], [6.652, 5.805, 24.175], [4.9, 4.512, 23.803], [1.379, 5.566, 20.179], [5.036, 9.314, 18.52], [10.153, 5.806, 24.179], [3.15, 5.807, 24.177], [3.151, 8.617, 24.23], [8.411, 0.509, 22.22], [1.402, 5.759, 22.22], [10.152, 0.555, 24.177], [10.412, 8.314, 19.024], [6.647, 4.298, 20.438], [8.4, 3.038, 22.417], [2.93, 4.387, 19.868], [7.978, 6.366, 18.41], [7.268, 0.801, 18.369], [1.4, 8.288, 22.419], [6.654, 9.58, 20.494], [3.222, 8.2, 19.005], [3.149, 7.177, 22.705], [6.648, 7.176, 22.706], [1.4, 9.762, 23.805], [3.208, 4.929, 17.185], [9.91, 2.555, 16.525], [10.322, 9.713, 20.439], [4.905, 0.513, 22.219], [10.152, 3.365, 24.227], [8.401, 9.761, 23.805], [6.648, 3.366, 24.228], [1.403, 3.038, 22.415], [1.403, 4.511, 23.804], [8.428, 10.698, 20.024], [3.152, 3.366, 24.229], [4.879, 6.698, 18.604], [4.861, 5.339, 20.156], [6.649, 1.928, 22.704], [10.43, 7.763, 16.949], [9.855, 0.714, 18.251], [8.404, 4.511, 23.804], [4.924, 10.78, 20.129], [6.605, 1.67, 20.581], [6.575, 2.717, 18.811], [10.152, 1.924, 22.703], [4.901, 5.762, 22.218], [1.076, 10.778, 15.885], [4.232, 6.115, 16.799], [8.549, 10.728, 15.925], [3.21, 9.657, 20.4], [4.397, 10.225, 12.882], [8.304, 3.69, 18.642], [1.592, 9.5, 18.524], [6.517, 9.958, 14.376], [3.348, 7.642, 16.924], [8.483, 8.925, 18.84], [3.661, 10.351, 15.927], [9.916, 0.873, 16.516], [7.411, 6.413, 16.761], [2.832, 2.344, 16.426], [6.354, 3.318, 14.955], [-0.016, 6.097, 16.412], [1.84, 8.587, 15.628], [7.518, 2.576, 14.22], [6.074, 10.135, 12.814], [0.284, 4.894, 17.595], [5.95, 10.667, 16.646], [10.266, 4.352, 20.14], [4.26, 6.085, 15.026], [1.138, 6.292, 15.267], [10.021, 6.89, 20.486], [6.043, 5.401, 16.761], [8.786, 5.935, 15.79]]}, "run_times": ["melt and quench of 2 cells with the learned potential PET-MAD, 64 runs (170 atoms): 2,615 to 6,395 s each on 4 vCPUs (AMD EPYC, Intel Xeon).", "r²SCAN relaxation, 128 runs (170 atoms): 99 to 728 s each on 16 vCPUs (AMD EPYC, Intel Xeon).", "HSE06 single point, 4 runs (170 atoms): 606 to 1,028 s each on 16 vCPUs (AMD EPYC, Intel Xeon)."]}